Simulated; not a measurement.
{"formula": "C10H10N8O6S", "space_group": "C2/c", "property": "spin–orbit splittings at the band edges", "method": {"name": "r²SCAN with spin–orbit coupling", "program": "dft", "known_error": "In our tests on 11 semiconductors with no atom heavier than tellurium, r²SCAN's split-off energies were typically 5% under the measured ones (in Carrier and Wei, arXiv:cond-mat/0403409), while its gaps are usually too narrow, and its spin splittings have had only one test against measurement (Sakano et al., arXiv:1205.3005)."}, "notes": ["The bands, and so the gap, were made self-consistent with spin–orbit coupling, with no atom moved.", "The crystal has an inversion, which with time reversal keeps every level twofold, so no band's spins are split.", "Coordinates of k are in the reciprocal axes of the conventional cell.", "The remaining notes are on the crystal's structure and ground state.", "In a crystal of molecules, the gap in r²SCAN+rVV10 was typically 35 to 45% narrower than by G₀W₀ in our tests."], "structure": {"cell": {"a": 11.933, "b": 9.962, "c": 11.058, "beta": 102.8}, "sites": [["C", "8f", 0.132, 0.1063, 0.352], ["C", "8f", 0.1347, 0.3213, 0.3051], ["C", "8f", 0.1386, 0.4199, 0.1179], ["C", "8f", 0.1451, 0.192, 0.2565], ["C", "8f", 0.1568, 0.1753, 0.1309], ["H", "8f", 0.1007, 0.1573, 0.5288], ["H", "8f", 0.1221, 0.4683, 0.7699], ["H", "8f", 0.1271, -0.0013, 0.3581], ["H", "8f", 0.1322, 0.5082, 0.0586], ["H", "8f", 0.1402, 0.299, 0.9724], ["O", "8f", 0.0461, 0.1565, 0.6633], ["O", "8f", 0.0928, 0.3294, 0.8214], ["O", "8f", 0.1703, 0.0734, 0.0753], ["N", "8f", 0.1171, 0.1854, 0.4446], ["N", "8f", 0.1179, 0.3186, 0.4195], ["N", "8f", 0.1348, 0.435, 0.235], ["N", "8f", 0.1496, 0.3008, 0.0684], ["S", "4e", 0, 0.7607, 0.25]], "relaxed_in": "r²SCAN+rVV10", "starting_structure": "a measured one from the Crystallography Open Database"}, "values": {"r²SCAN_gap_without_the_coupling_eV": 3.42, "r²SCAN_gap_with_the_coupling_eV": 3.42, "valence_top_at": "zone-boundary point k = (0.5, 0.5, −0.5)", "conduction_bottom_at": "Γ", "valence_spin_splitting_meV": 0, "valence_spin_splitting_coefficient_α_eV_Å": 0, "conduction_spin_splitting_meV": 0, "conduction_spin_splitting_coefficient_α_eV_Å": 0}, "ground_state": {"method": "r²SCAN+rVV10", "program": "dft", "energy_above_hull_meV_per_atom": 171, "magnetic_order": "none"}, "notes_on_the_results": {"notes": ["Without the coupling, neither edge is a threefold level that lies clear of the other bands, so no split-off energy is given."]}, "run_times": {"this_property": ["r²SCAN single point, 2 runs (70 atoms): 18 s (16 k-points) and 22 s (72 k-points) on 16 vCPUs (Intel Xeon).", "r²SCAN single point with band energies, 2 runs (70 atoms, 16 k-points): 28 s (bands at 55 k-points) and 38 s (bands at 39 k-points) on 16 vCPUs (Intel Xeon).", "r²SCAN+SOC single point with band energies (70 atoms, 16 k-points, with a search for the band edges over many further k-points): 67 s on 16 vCPUs (Intel Xeon).", "Together these used 46 vCPU-minutes."]}}